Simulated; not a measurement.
{"series": "the passivants of one N vacancy (at N65, a vacancy of N) in a stack of Al₂O₃ on Al₀.₂₅Ga₀.₇₅N(0001), by the passivant", "what_changes": "the passivant", "about": "These values are gathered from the members' own records, and the series may have further members that aren't given here. A pair of members is compared in the methods that have both. The methods disagree on it if two put it in opposite orders, each by more than any stated margin, and it's otherwise too close to tell if one is within that margin. Signs are counted likewise. A percentage is null where the mean size is within the margin. Agreement between methods doesn't show that they're right.", "quantities": [{"quantity": "the binding energy against the free atoms or radicals, in eV, with the Fermi level at mid-gap in Al₀.₂₅Ga₀.₇₅N", "methods_and_checks": ["Plane-wave PAW DFT, with waves that fade out about a cutoff of 510 eV and end at 561, the one k-point (¼, ¼, ¼) and 0.01 eV of Gaussian smearing. The meta-GGA r²SCAN and the screened hybrid HSE06 each relaxed all the atoms, at a fixed lattice. The learned potential PET-MAD proposed the forms. Each defect is in its lowest held charge, and a group such as OH is whole unless a note says otherwise. A layer's band edges are calculated apart, in the same functional on a k-mesh, and lined up by the potential at its inner atoms. They are the bulk material's, and lack a thin layer's confinement, though a monolayer's are those of the lone sheet. A crystal's have r²SCAN's shift from spin–orbit coupling, which nothing else has, and a glass's lie in the tails of its bands. Against 10 measured activation energies of H₂'s reaction with dangling bonds and of the H's loss, with zero-point terms, HSE06 was 0.35 eV off on average (16% of their size). That missed our marks, but beat predicting no change between like cases. The others' mean misses were: HISS 0.36 eV (17%), r²SCAN 0.39 eV (18%). At the Si and Ge of a channel, its barriers counted from H₂ in the gas were on average 0.33 eV too low (21%), and its energies to free an H atom 0.48 eV too high (18%). Some of the measured barriers count from H₂ dissolved in the oxide, which could move that first error by 0.1 eV (6%) either way. Those are all in Si, SiGe, SiC or SiO₂, and no other material's, passivant's or step's energy was checked. r²SCAN's anharmonic X–H stretches were on average 2.6% from 12 measured ones, some of them on free surfaces. That failed our check, as it did no better between like cases than predicting no change. Against 10 measured levels of dangling bonds at Si and SiC under SiO₂, HSE06 was 0.58 eV off on average (28% of the gap). That failed our check, as it did no better between like cases than predicting no change. On Si its +1/0 levels were on average 0.31 eV too low (28%), and its 0/−1 levels 0.13 eV too high (12%). On SiC those of a C adatom over a second-layer C, which may not be the measured centre, were 2.01 eV too high (62%). On the hollow site, which was tried afterwards, its +1/0 level was 0.43 eV too low (13%), and its 0/−1 level 0.92 eV too high (28%). Against 46 measured levels of main-group defects in bulk crystals, placed in the middle of such stacks' channels, HSE06 gave a value for 43, and was 0.13 eV off on average (7% of the gap). That missed our marks, but beat predicting no change between like cases. Against 24 measured levels of transition metals placed likewise, HSE06 was 0.18 eV off on average (13% of the gap). That passed our check. Against 9 measured levels in insulators, which are less surely assigned, HSE06 gave a value for 7, and was 0.54 eV off on average (8% of the insulator's calculated gap), mostly too low. That missed our marks, but beat predicting no change between like cases. Against 36 measured valence offsets at insulators, HSE06 was 0.73 eV off on average (36% of their size), mostly too low. That missed our marks, but beat predicting no change between like cases. HSE06's isotropic hyperfine couplings were a median of 22% from 9 measured ones. That missed our marks, but beat predicting no change between like cases. For Al₂O₃ on Al₀.₂₅Ga₀.₇₅N(0001), the HSE06 barrier for holes from Al₀.₂₅Ga₀.₇₅N into amorphous Al₂O₃, at its (0001) face, is 0.77 eV (77%) under the median of 2 laboratories' measurements. For Al₂O₃ on Al₀.₂₅Ga₀.₇₅N(0001), the HSE06 barrier for electrons from Al₀.₂₅Ga₀.₇₅N into amorphous Al₂O₃, at its (0001) face, is 0.64 eV (30%) under one laboratory's measurement. On Al₂O₃ on Al₀.₂₅Ga₀.₇₅N(0001): The disorder of so small a cell leaves a built-in field of about 0.6 V/nm in the film, in HSE06, which shifts its levels with depth. The Al₂O₃ has partly ordered, following the crystal, with its O in five planes, so it is no true glass, though its band edges are taken as the glass's."], "members": [{"member": "F", "note": "At mid-gap HSE06 has the charge +1 when bare, and +2 with the passivant.", "HSE06": 5.27, "HISS": 5.54, "r²SCAN": 5.41}, {"member": "H", "note": "At mid-gap HSE06 has the charge +1 when bare, and +2 with the passivant. In HSE06's charge +2 the passivant is beyond a covalent bond's length from every atom of the stack.", "HSE06": 2.09, "HISS": 2.21, "r²SCAN": 2.04}], "agreement": {"margin": 0.05, "all methods": {"on_each_member's_sign": {"agree": 2, "disagree": 0}, "on_each_pair's_order": {"agree": 1, "disagree": 0}}, "HISS against HSE06": {"on_each_member's_sign": {"agree": 2, "disagree": 0}, "on_each_pair's_order": {"agree": 1, "disagree": 0}, "mean_difference": 0.195, "mean_absolute_difference_as_percent_of_the_mean_size": 5.3, "mean_absolute_difference_in_changes_between_members_as_percent_of_their_mean_size": 4.7}, "r²SCAN against HSE06": {"on_each_member's_sign": {"agree": 2, "disagree": 0}, "on_each_pair's_order": {"agree": 1, "disagree": 0}, "mean_difference": 0.045, "mean_absolute_difference_as_percent_of_the_mean_size": 2.6, "mean_absolute_difference_in_changes_between_members_as_percent_of_their_mean_size": 6.0}}}, {"quantity": "the energy that passivation takes up, in eV, with atoms exchanged with their elements and the Fermi level at mid-gap in Al₀.₂₅Ga₀.₇₅N", "methods_and_checks": ["Plane-wave PAW DFT, with waves that fade out about a cutoff of 510 eV and end at 561, the one k-point (¼, ¼, ¼) and 0.01 eV of Gaussian smearing. The meta-GGA r²SCAN and the screened hybrid HSE06 each relaxed all the atoms, at a fixed lattice. The learned potential PET-MAD proposed the forms. Each defect is in its lowest held charge, and a group such as OH is whole unless a note says otherwise. A layer's band edges are calculated apart, in the same functional on a k-mesh, and lined up by the potential at its inner atoms. They are the bulk material's, and lack a thin layer's confinement, though a monolayer's are those of the lone sheet. A crystal's have r²SCAN's shift from spin–orbit coupling, which nothing else has, and a glass's lie in the tails of its bands. Against 10 measured activation energies of H₂'s reaction with dangling bonds and of the H's loss, with zero-point terms, HSE06 was 0.35 eV off on average (16% of their size). That missed our marks, but beat predicting no change between like cases. The others' mean misses were: HISS 0.36 eV (17%), r²SCAN 0.39 eV (18%). At the Si and Ge of a channel, its barriers counted from H₂ in the gas were on average 0.33 eV too low (21%), and its energies to free an H atom 0.48 eV too high (18%). Some of the measured barriers count from H₂ dissolved in the oxide, which could move that first error by 0.1 eV (6%) either way. Those are all in Si, SiGe, SiC or SiO₂, and no other material's, passivant's or step's energy was checked. r²SCAN's anharmonic X–H stretches were on average 2.6% from 12 measured ones, some of them on free surfaces. That failed our check, as it did no better between like cases than predicting no change. Against 10 measured levels of dangling bonds at Si and SiC under SiO₂, HSE06 was 0.58 eV off on average (28% of the gap). That failed our check, as it did no better between like cases than predicting no change. On Si its +1/0 levels were on average 0.31 eV too low (28%), and its 0/−1 levels 0.13 eV too high (12%). On SiC those of a C adatom over a second-layer C, which may not be the measured centre, were 2.01 eV too high (62%). On the hollow site, which was tried afterwards, its +1/0 level was 0.43 eV too low (13%), and its 0/−1 level 0.92 eV too high (28%). Against 46 measured levels of main-group defects in bulk crystals, placed in the middle of such stacks' channels, HSE06 gave a value for 43, and was 0.13 eV off on average (7% of the gap). That missed our marks, but beat predicting no change between like cases. Against 24 measured levels of transition metals placed likewise, HSE06 was 0.18 eV off on average (13% of the gap). That passed our check. Against 9 measured levels in insulators, which are less surely assigned, HSE06 gave a value for 7, and was 0.54 eV off on average (8% of the insulator's calculated gap), mostly too low. That missed our marks, but beat predicting no change between like cases. Against 36 measured valence offsets at insulators, HSE06 was 0.73 eV off on average (36% of their size), mostly too low. That missed our marks, but beat predicting no change between like cases. HSE06's isotropic hyperfine couplings were a median of 22% from 9 measured ones. That missed our marks, but beat predicting no change between like cases. For Al₂O₃ on Al₀.₂₅Ga₀.₇₅N(0001), the HSE06 barrier for holes from Al₀.₂₅Ga₀.₇₅N into amorphous Al₂O₃, at its (0001) face, is 0.77 eV (77%) under the median of 2 laboratories' measurements. For Al₂O₃ on Al₀.₂₅Ga₀.₇₅N(0001), the HSE06 barrier for electrons from Al₀.₂₅Ga₀.₇₅N into amorphous Al₂O₃, at its (0001) face, is 0.64 eV (30%) under one laboratory's measurement. On Al₂O₃ on Al₀.₂₅Ga₀.₇₅N(0001): The disorder of so small a cell leaves a built-in field of about 0.6 V/nm in the film, in HSE06, which shifts its levels with depth. The Al₂O₃ has partly ordered, following the crystal, with its O in five planes, so it is no true glass, though its band edges are taken as the glass's."], "members": [{"member": "F", "note": "At mid-gap HSE06 has the charge +1 when bare, and +2 with the passivant.", "HSE06": -4.49, "HISS": -4.89, "r²SCAN": -4.55}, {"member": "H", "note": "At mid-gap HSE06 has the charge +1 when bare, and +2 with the passivant. In HSE06's charge +2 the passivant is beyond a covalent bond's length from every atom of the stack.", "HSE06": 0.17, "HISS": 0.06, "r²SCAN": 0.3}], "agreement": {"margin": 0.05, "all methods": {"on_each_member's_sign": {"agree": 2, "disagree": 0}, "on_each_pair's_order": {"agree": 1, "disagree": 0}}, "HISS against HSE06": {"on_each_member's_sign": {"agree": 2, "disagree": 0}, "on_each_pair's_order": {"agree": 1, "disagree": 0}, "mean_difference": -0.255, "mean_absolute_difference_as_percent_of_the_mean_size": 10.9, "mean_absolute_difference_in_changes_between_members_as_percent_of_their_mean_size": 6.2}, "r²SCAN against HSE06": {"on_each_member's_sign": {"agree": 2, "disagree": 0}, "on_each_pair's_order": {"agree": 1, "disagree": 0}, "mean_difference": 0.035, "mean_absolute_difference_as_percent_of_the_mean_size": 4.1, "mean_absolute_difference_in_changes_between_members_as_percent_of_their_mean_size": 4.1}}}, {"quantity": "the level +2/+1 with the passivant, in eV over the valence edge of Al₀.₂₅Ga₀.₇₅N", "methods_and_checks": ["Plane-wave PAW DFT, with waves that fade out about a cutoff of 510 eV and end at 561, the one k-point (¼, ¼, ¼) and 0.01 eV of Gaussian smearing. The meta-GGA r²SCAN and the screened hybrid HSE06 each relaxed all the atoms, at a fixed lattice. The learned potential PET-MAD proposed the forms. Each defect is in its lowest held charge, and a group such as OH is whole unless a note says otherwise. A layer's band edges are calculated apart, in the same functional on a k-mesh, and lined up by the potential at its inner atoms. They are the bulk material's, and lack a thin layer's confinement, though a monolayer's are those of the lone sheet. A crystal's have r²SCAN's shift from spin–orbit coupling, which nothing else has, and a glass's lie in the tails of its bands. Against 10 measured activation energies of H₂'s reaction with dangling bonds and of the H's loss, with zero-point terms, HSE06 was 0.35 eV off on average (16% of their size). That missed our marks, but beat predicting no change between like cases. The others' mean misses were: HISS 0.36 eV (17%), r²SCAN 0.39 eV (18%). At the Si and Ge of a channel, its barriers counted from H₂ in the gas were on average 0.33 eV too low (21%), and its energies to free an H atom 0.48 eV too high (18%). Some of the measured barriers count from H₂ dissolved in the oxide, which could move that first error by 0.1 eV (6%) either way. Those are all in Si, SiGe, SiC or SiO₂, and no other material's, passivant's or step's energy was checked. r²SCAN's anharmonic X–H stretches were on average 2.6% from 12 measured ones, some of them on free surfaces. That failed our check, as it did no better between like cases than predicting no change. Against 10 measured levels of dangling bonds at Si and SiC under SiO₂, HSE06 was 0.58 eV off on average (28% of the gap). That failed our check, as it did no better between like cases than predicting no change. On Si its +1/0 levels were on average 0.31 eV too low (28%), and its 0/−1 levels 0.13 eV too high (12%). On SiC those of a C adatom over a second-layer C, which may not be the measured centre, were 2.01 eV too high (62%). On the hollow site, which was tried afterwards, its +1/0 level was 0.43 eV too low (13%), and its 0/−1 level 0.92 eV too high (28%). Against 46 measured levels of main-group defects in bulk crystals, placed in the middle of such stacks' channels, HSE06 gave a value for 43, and was 0.13 eV off on average (7% of the gap). That missed our marks, but beat predicting no change between like cases. Against 24 measured levels of transition metals placed likewise, HSE06 was 0.18 eV off on average (13% of the gap). That passed our check. Against 9 measured levels in insulators, which are less surely assigned, HSE06 gave a value for 7, and was 0.54 eV off on average (8% of the insulator's calculated gap), mostly too low. That missed our marks, but beat predicting no change between like cases. Against 36 measured valence offsets at insulators, HSE06 was 0.73 eV off on average (36% of their size), mostly too low. That missed our marks, but beat predicting no change between like cases. HSE06's isotropic hyperfine couplings were a median of 22% from 9 measured ones. That missed our marks, but beat predicting no change between like cases. For Al₂O₃ on Al₀.₂₅Ga₀.₇₅N(0001), the HSE06 barrier for holes from Al₀.₂₅Ga₀.₇₅N into amorphous Al₂O₃, at its (0001) face, is 0.77 eV (77%) under the median of 2 laboratories' measurements. For Al₂O₃ on Al₀.₂₅Ga₀.₇₅N(0001), the HSE06 barrier for electrons from Al₀.₂₅Ga₀.₇₅N into amorphous Al₂O₃, at its (0001) face, is 0.64 eV (30%) under one laboratory's measurement. On Al₂O₃ on Al₀.₂₅Ga₀.₇₅N(0001): The disorder of so small a cell leaves a built-in field of about 0.6 V/nm in the film, in HSE06, which shifts its levels with depth. The Al₂O₃ has partly ordered, following the crystal, with its O in five planes, so it is no true glass, though its band edges are taken as the glass's."], "members": [{"member": "F", "note": "In HSE06 these two charges are never the lowest together.", "HSE06": 3.0, "HISS": 3.49, "TASK": 2.82, "r²SCAN": 2.39}, {"member": "H", "note": "In HSE06 these two charges are never the lowest together. In HSE06's charge +2 the passivant is beyond a covalent bond's length from every atom of the stack.", "HSE06": 2.65, "HISS": 3.13, "TASK": 2.26, "r²SCAN": 2.0}], "agreement": {"margin": 0.05, "HISS against HSE06": {"on_each_member's_sign": {"agree": 2, "disagree": 0}, "on_each_pair's_order": {"agree": 1, "disagree": 0}, "mean_difference": 0.485, "mean_absolute_difference_as_percent_of_the_mean_size": 17.2, "mean_absolute_difference_in_changes_between_members_as_percent_of_their_mean_size": 2.9}, "TASK against HSE06": {"on_each_member's_sign": {"agree": 2, "disagree": 0}, "on_each_pair's_order": {"agree": 1, "disagree": 0}, "mean_difference": -0.285, "mean_absolute_difference_as_percent_of_the_mean_size": 10.1, "mean_absolute_difference_in_changes_between_members_as_percent_of_their_mean_size": 60.0}, "r²SCAN against HSE06": {"on_each_member's_sign": {"agree": 2, "disagree": 0}, "on_each_pair's_order": {"agree": 1, "disagree": 0}, "mean_difference": -0.63, "mean_absolute_difference_as_percent_of_the_mean_size": 22.3, "mean_absolute_difference_in_changes_between_members_as_percent_of_their_mean_size": 11.4}}}, {"quantity": "the level +2/0 with the passivant, in eV over the valence edge of Al₀.₂₅Ga₀.₇₅N", "methods_and_checks": ["Plane-wave PAW DFT, with waves that fade out about a cutoff of 510 eV and end at 561, the one k-point (¼, ¼, ¼) and 0.01 eV of Gaussian smearing. The meta-GGA r²SCAN and the screened hybrid HSE06 each relaxed all the atoms, at a fixed lattice. The learned potential PET-MAD proposed the forms. Each defect is in its lowest held charge, and a group such as OH is whole unless a note says otherwise. A layer's band edges are calculated apart, in the same functional on a k-mesh, and lined up by the potential at its inner atoms. They are the bulk material's, and lack a thin layer's confinement, though a monolayer's are those of the lone sheet. A crystal's have r²SCAN's shift from spin–orbit coupling, which nothing else has, and a glass's lie in the tails of its bands. Against 10 measured activation energies of H₂'s reaction with dangling bonds and of the H's loss, with zero-point terms, HSE06 was 0.35 eV off on average (16% of their size). That missed our marks, but beat predicting no change between like cases. The others' mean misses were: HISS 0.36 eV (17%), r²SCAN 0.39 eV (18%). At the Si and Ge of a channel, its barriers counted from H₂ in the gas were on average 0.33 eV too low (21%), and its energies to free an H atom 0.48 eV too high (18%). Some of the measured barriers count from H₂ dissolved in the oxide, which could move that first error by 0.1 eV (6%) either way. Those are all in Si, SiGe, SiC or SiO₂, and no other material's, passivant's or step's energy was checked. r²SCAN's anharmonic X–H stretches were on average 2.6% from 12 measured ones, some of them on free surfaces. That failed our check, as it did no better between like cases than predicting no change. Against 10 measured levels of dangling bonds at Si and SiC under SiO₂, HSE06 was 0.58 eV off on average (28% of the gap). That failed our check, as it did no better between like cases than predicting no change. On Si its +1/0 levels were on average 0.31 eV too low (28%), and its 0/−1 levels 0.13 eV too high (12%). On SiC those of a C adatom over a second-layer C, which may not be the measured centre, were 2.01 eV too high (62%). On the hollow site, which was tried afterwards, its +1/0 level was 0.43 eV too low (13%), and its 0/−1 level 0.92 eV too high (28%). Against 46 measured levels of main-group defects in bulk crystals, placed in the middle of such stacks' channels, HSE06 gave a value for 43, and was 0.13 eV off on average (7% of the gap). That missed our marks, but beat predicting no change between like cases. Against 24 measured levels of transition metals placed likewise, HSE06 was 0.18 eV off on average (13% of the gap). That passed our check. Against 9 measured levels in insulators, which are less surely assigned, HSE06 gave a value for 7, and was 0.54 eV off on average (8% of the insulator's calculated gap), mostly too low. That missed our marks, but beat predicting no change between like cases. Against 36 measured valence offsets at insulators, HSE06 was 0.73 eV off on average (36% of their size), mostly too low. That missed our marks, but beat predicting no change between like cases. HSE06's isotropic hyperfine couplings were a median of 22% from 9 measured ones. That missed our marks, but beat predicting no change between like cases. For Al₂O₃ on Al₀.₂₅Ga₀.₇₅N(0001), the HSE06 barrier for holes from Al₀.₂₅Ga₀.₇₅N into amorphous Al₂O₃, at its (0001) face, is 0.77 eV (77%) under the median of 2 laboratories' measurements. For Al₂O₃ on Al₀.₂₅Ga₀.₇₅N(0001), the HSE06 barrier for electrons from Al₀.₂₅Ga₀.₇₅N into amorphous Al₂O₃, at its (0001) face, is 0.64 eV (30%) under one laboratory's measurement. On Al₂O₃ on Al₀.₂₅Ga₀.₇₅N(0001): The disorder of so small a cell leaves a built-in field of about 0.6 V/nm in the film, in HSE06, which shifts its levels with depth. The Al₂O₃ has partly ordered, following the crystal, with its O in five planes, so it is no true glass, though its band edges are taken as the glass's."], "members": [{"member": "F", "HSE06": 2.76, "HISS": 3.23, "TASK": 2.49, "r²SCAN": 2.16}, {"member": "H", "note": "In HSE06's charge +2 the passivant is beyond a covalent bond's length from every atom of the stack.", "HSE06": 2.4, "HISS": 2.88, "TASK": 1.98, "r²SCAN": 1.8}], "agreement": {"margin": 0.05, "HISS against HSE06": {"on_each_member's_sign": {"agree": 2, "disagree": 0}, "on_each_pair's_order": {"agree": 1, "disagree": 0}, "mean_difference": 0.475, "mean_absolute_difference_as_percent_of_the_mean_size": 18.4, "mean_absolute_difference_in_changes_between_members_as_percent_of_their_mean_size": 2.8}, "TASK against HSE06": {"on_each_member's_sign": {"agree": 2, "disagree": 0}, "on_each_pair's_order": {"agree": 1, "disagree": 0}, "mean_difference": -0.345, "mean_absolute_difference_as_percent_of_the_mean_size": 13.4, "mean_absolute_difference_in_changes_between_members_as_percent_of_their_mean_size": 41.7}, "r²SCAN against HSE06": {"on_each_member's_sign": {"agree": 2, "disagree": 0}, "on_each_pair's_order": {"agree": 1, "disagree": 0}, "mean_difference": -0.6, "mean_absolute_difference_as_percent_of_the_mean_size": 23.3, "mean_absolute_difference_in_changes_between_members_as_percent_of_their_mean_size": 0.0}}}, {"quantity": "the level +1/0 with the passivant, in eV over the valence edge of Al₀.₂₅Ga₀.₇₅N", "methods_and_checks": ["Plane-wave PAW DFT, with waves that fade out about a cutoff of 510 eV and end at 561, the one k-point (¼, ¼, ¼) and 0.01 eV of Gaussian smearing. The meta-GGA r²SCAN and the screened hybrid HSE06 each relaxed all the atoms, at a fixed lattice. The learned potential PET-MAD proposed the forms. Each defect is in its lowest held charge, and a group such as OH is whole unless a note says otherwise. A layer's band edges are calculated apart, in the same functional on a k-mesh, and lined up by the potential at its inner atoms. They are the bulk material's, and lack a thin layer's confinement, though a monolayer's are those of the lone sheet. A crystal's have r²SCAN's shift from spin–orbit coupling, which nothing else has, and a glass's lie in the tails of its bands. Against 10 measured activation energies of H₂'s reaction with dangling bonds and of the H's loss, with zero-point terms, HSE06 was 0.35 eV off on average (16% of their size). That missed our marks, but beat predicting no change between like cases. The others' mean misses were: HISS 0.36 eV (17%), r²SCAN 0.39 eV (18%). At the Si and Ge of a channel, its barriers counted from H₂ in the gas were on average 0.33 eV too low (21%), and its energies to free an H atom 0.48 eV too high (18%). Some of the measured barriers count from H₂ dissolved in the oxide, which could move that first error by 0.1 eV (6%) either way. Those are all in Si, SiGe, SiC or SiO₂, and no other material's, passivant's or step's energy was checked. r²SCAN's anharmonic X–H stretches were on average 2.6% from 12 measured ones, some of them on free surfaces. That failed our check, as it did no better between like cases than predicting no change. Against 10 measured levels of dangling bonds at Si and SiC under SiO₂, HSE06 was 0.58 eV off on average (28% of the gap). That failed our check, as it did no better between like cases than predicting no change. On Si its +1/0 levels were on average 0.31 eV too low (28%), and its 0/−1 levels 0.13 eV too high (12%). On SiC those of a C adatom over a second-layer C, which may not be the measured centre, were 2.01 eV too high (62%). On the hollow site, which was tried afterwards, its +1/0 level was 0.43 eV too low (13%), and its 0/−1 level 0.92 eV too high (28%). Against 46 measured levels of main-group defects in bulk crystals, placed in the middle of such stacks' channels, HSE06 gave a value for 43, and was 0.13 eV off on average (7% of the gap). That missed our marks, but beat predicting no change between like cases. Against 24 measured levels of transition metals placed likewise, HSE06 was 0.18 eV off on average (13% of the gap). That passed our check. Against 9 measured levels in insulators, which are less surely assigned, HSE06 gave a value for 7, and was 0.54 eV off on average (8% of the insulator's calculated gap), mostly too low. That missed our marks, but beat predicting no change between like cases. Against 36 measured valence offsets at insulators, HSE06 was 0.73 eV off on average (36% of their size), mostly too low. That missed our marks, but beat predicting no change between like cases. HSE06's isotropic hyperfine couplings were a median of 22% from 9 measured ones. That missed our marks, but beat predicting no change between like cases. For Al₂O₃ on Al₀.₂₅Ga₀.₇₅N(0001), the HSE06 barrier for holes from Al₀.₂₅Ga₀.₇₅N into amorphous Al₂O₃, at its (0001) face, is 0.77 eV (77%) under the median of 2 laboratories' measurements. For Al₂O₃ on Al₀.₂₅Ga₀.₇₅N(0001), the HSE06 barrier for electrons from Al₀.₂₅Ga₀.₇₅N into amorphous Al₂O₃, at its (0001) face, is 0.64 eV (30%) under one laboratory's measurement. On Al₂O₃ on Al₀.₂₅Ga₀.₇₅N(0001): The disorder of so small a cell leaves a built-in field of about 0.6 V/nm in the film, in HSE06, which shifts its levels with depth. The Al₂O₃ has partly ordered, following the crystal, with its O in five planes, so it is no true glass, though its band edges are taken as the glass's."], "members": [{"member": "F", "note": "In HSE06 these two charges are never the lowest together.", "HSE06": 2.51, "HISS": 2.97, "TASK": 2.16, "r²SCAN": 1.94}, {"member": "H", "note": "In HSE06 these two charges are never the lowest together. In HSE06's charge +2 the passivant is beyond a covalent bond's length from every atom of the stack.", "HSE06": 2.15, "HISS": 2.62, "TASK": 1.69, "r²SCAN": 1.61}], "agreement": {"margin": 0.05, "HISS against HSE06": {"on_each_member's_sign": {"agree": 2, "disagree": 0}, "on_each_pair's_order": {"agree": 1, "disagree": 0}, "mean_difference": 0.465, "mean_absolute_difference_as_percent_of_the_mean_size": 20.0, "mean_absolute_difference_in_changes_between_members_as_percent_of_their_mean_size": 2.8}, "TASK against HSE06": {"on_each_member's_sign": {"agree": 2, "disagree": 0}, "on_each_pair's_order": {"agree": 1, "disagree": 0}, "mean_difference": -0.405, "mean_absolute_difference_as_percent_of_the_mean_size": 17.4, "mean_absolute_difference_in_changes_between_members_as_percent_of_their_mean_size": 30.6}, "r²SCAN against HSE06": {"on_each_member's_sign": {"agree": 2, "disagree": 0}, "on_each_pair's_order": {"agree": 1, "disagree": 0}, "mean_difference": -0.555, "mean_absolute_difference_as_percent_of_the_mean_size": 23.8, "mean_absolute_difference_in_changes_between_members_as_percent_of_their_mean_size": 8.3}}}]}